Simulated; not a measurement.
{"formula": "Na2ZnGe2Se6", "space_group": "I4/mcm", "property": "relaxed structure and ground state", "method": {"name": "revPBE", "program": "dft", "in_general": "The crystal is relaxed with density functional theory in a plane-wave PAW code, using revPBE, a GGA functional, with spin. DFT starts from a learned potential's guess (PET-MAD or PET-OMat) where that lies near the starting structure, and from the starting structure too where the guess goes far. A few collinear magnetic orders are tried wherever a moment survives, and the relaxation keeps the starting symmetry unless such an order lowers it. All this is at 0 K, for perfectly ordered crystals, without zero-point energy, spin–orbit coupling, a Hubbard U or long-range dispersion forces."}, "values": {"volume_Å3_per_atom": 29.42, "density_g_per_cm3": 3.75, "formation_energy_eV_per_atom": -0.61, "band_gap_eV": 1.54, "least_direct_gap_eV": 1.62, "magnetic_order": "none"}, "structure": {"cell": {"a": 8.189, "c": 19.303}, "sites": [["Na", "8f", 0, 0, 0.1272], ["Zn", "4b", 0, 0.5, 0.25], ["Ge", "8g", 0, 0.5, 0.0842], ["Se", "8h", 0.1569, 0.6569, 0], ["Se", "16l", 0.161, 0.661, 0.3392]], "relaxed_in": "revPBE", "starting_structure": "a measured one from the Crystallography Open Database", "before_relaxation": {"space_group": "I4/mcm", "cell": {"a": 7.757, "c": 18.734}, "sites": [["Na", "8f", 0, 0, 0.1171], ["Zn", "4b", 0, 0.5, 0.25], ["Ge", "8g", 0, 0.5, 0.0853], ["Se", "8h", 0.1623, 0.6623, 0], ["Se", "16l", 0.1683, 0.6683, 0.3386]]}}, "measured": ["Measured at an unlisted temperature: a = 7.757 Å and c = 18.734 Å (Zhou et al., Dalton Transactions, 2016; COD 7038847). The relaxed volume is 14.8% larger. In the measured cell, the relaxed fractional coordinates put every atom within 0.19 Å of its measured place."], "notes_on_the_results": {"notes": ["Relaxed Na₂ZnGe₂Se₆: space group I4/mcm, 22 atoms in the primitive cell, 29.42 Å³ per atom, 3.75 g/cm³", "Neighbours: Na has 4 Se at 3.14 Å [NaSe₄, all to one side, with angles of 88 and 156°]. Zn has 4 Se at 2.54 Å [ZnSe₄ tetrahedron, angles 95 to 117°]. Ge has 4 Se (2 at 2.38 and 2 at 2.44 Å) [GeSe₄ tetrahedron, angles 96 to 114°]. Se1 has 2 Ge at 2.44 Å (84° apart). Se2 has 1 Ge at 2.38 Å, 1 Zn at 2.54 Å (Ge–Se–Zn 81°) and 2 Na at 3.14 Å. The shortest Zn–Ge distance is 3.20 Å and Ge–Ge 3.25 Å.", "Formation energy: −0.610 eV per atom, from bcc Na (space group Im-3m), hcp Zn (space group P6_3/mmc), Ge (space group Fd-3m) and trigonal Se (space group P3_121).", "Magnetism: no moments survive from a start with parallel spins.", "Band gap (revPBE): 1.54 eV, indirect, from a point near k = (0.21, 0.21, 0) to the zone-boundary point k = (0, 0, 1). The least direct gap is 1.62 eV, at the zone-boundary point k = (0, 0, 1). Here k is in the reciprocal axes of the conventional cell."]}, "run_times": {"this_calculation": ["revPBE single point, 2 runs (22 atoms): 20 s (16 k-points, spin-polarised) and 22 s (75 k-points) on 4 vCPUs (AMD EPYC).", "revPBE relaxation (22 atoms, 16 k-points, 6 steps): 28 s on 4 vCPUs (AMD EPYC).", "revPBE single point with band energies, 2 runs (22 atoms, 16 k-points): 9 s (bands at 28 k-points) and 34 s (bands at 32 k-points) on 16 vCPUs.", "Together these used 16 vCPU-minutes."]}}